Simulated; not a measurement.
{"property": "migration barrier of a dopant or an impurity", "host": "Ge", "host_structure": "diamond-cubic", "guest": "Pt", "defect": "interstitial Pt", "charge": 0, "unpaired_electrons": 0, "choice_of_charge": "A rough first look in r²SCAN tried the charges +2, +1 and 0, and set aside +2 and +1, for which it had no lowest form that held its carriers. This one was taken as the only one left. It needn't be the stable one at a given Fermi level.", "definition": "The highest point of the lowest path that was found on which the guest can travel without end in at least one direction, counted from the defect's lowest form (a form is a relaxed local minimum), at a fixed charge and spin. As for diffusion in equilibrium, the path needn't pass through that form, though a guest that starts there has to get out of it first. The guest may take a host atom's site while that atom stays beside it (within 3.3 Å for the lowest form, unless the path has a lower one, and about 4.7 Å on the way, or 0.3 Å more in the larger cell). It leaves out the energy to form the defect, and any trapping at others.", "method": "Plane-wave PAW DFT in our DFT code, on the host's r²SCAN lattice, with the supercell fixed and all atoms free. Forms were relaxed from many starts and joined by climbing-image elastic bands, in r²SCAN at 420 eV, in 64 sites with 2×2×2 k-points. The search then went on from its low forms and hops in 216 sites with one mean-value k-point. In all it took 38 relaxations and 12 bands in r²SCAN. r²SCAN's barrier is from single points on the deciding structures, at 520 eV with 2×2×2 k-points. HSE06's adds to each of those the change from r²SCAN to HSE06 in the 64-site cell, where both relaxed the forms and the bands. HSE06 had no search of its own. The barrier has no spin polarisation. Single points at 420 eV, with the searches' k-points, then tested the lowest form and the highest saddle against r²SCAN's triplet and, if that lay under 2.5 eV above, against a start with opposite spins. Warnings about magnetism can come from those. There is no zero-point, thermal, spin–orbit or added dispersion term.", "known_errors": "Against measured barriers of interstitials, r²SCAN missed 13 in covalent semiconductors, mostly silicon, by 0.11 eV on average (at worst 0.75 too low); 5 of H, Li and He in TiO₂, SnO₂ and In₂O₃ by 0.42 eV on average (at worst 1.15 too low); and 10 loosely measured ones, most in nitrides, by 0.43 eV on average (at worst 1.15 too low). HSE06 did about as well. None was of a halogen or in HfO₂, ZrO₂ or Al₂O₃, and a measured barrier can include trapping or be along a harder direction. The search can miss a lower form or path. A second one, with other random starts and twice the effort, moved 3 of 97 barriers by over 0.1 eV. VASP, on the same structures, came within 0.02 eV of 18 r²SCAN barriers of closed-shell defects in hosts with a gap, on average, and 0.11 at worst.", "migration_barrier_eV": {"r2SCAN": 0.48, "HSE06": 0.44}, "r2SCAN_barrier_is_for_travel": "in all three dimensions", "directions": {"about": "These are r²SCAN's as relaxed, and those by extent count from form A. Directions and planes are in the conventional cell, and stand for their equivalents, which together may span more dimensions than one path does. All but the lowest had a lighter search, and so are upper bounds.", "r2SCAN_barriers_by_extent_of_travel_eV": {"in all three dimensions": 0.41}}, "path": {"about": "Structures and energies here are r²SCAN's as relaxed, before the final single points, and energies count from form A. A letter stands for all of a form's copies by symmetry, and a hop may be taken either way. Up to five of the lowest forms are listed, with those on the path. Other atoms than those named may lie well off their sites. A hop's end can differ from its form's energy, since with few k-points the copies do, and since nearly alike structures count as one form.", "forms": {"A": {"r2SCAN_energy_eV": 0.0, "is": "Pt between the sites. Nearest to the guest are 6 Ge at 2.50 Å."}}, "hops": [{"hop": 1, "between": ["A", "A"], "largest_moves": "Pt by 2.0 Å", "r2SCAN_energies_along_it_eV": [-0.08, 0.12, 0.41, 0.27, 0.07, 0.0], "is_the_highest": true}], "a_sequence_of_hops_that_repeats": [1], "at_the_highest_saddle": "Nearest to the guest are 7 Ge at 2.42 to 2.70 Å."}, "r2SCAN_as_relaxed_by_sites_in_the_supercell_eV": {"64": 0.47, "216": 0.41, "64, for the larger cell's form and saddle": 0.47}, "structures": {"about": "The cells are the host's r²SCAN ones. The atoms are those within 4.5 Å of the guest, in Å from it, as r²SCAN relaxed them. The saddle needn't lie beside the lowest form.", "space_group": "Fd-3m (227)", "conventional_cell_ang": [[5.675, 0.0, 0.0], [0.0, 5.675, 0.0], [0.0, 0.0, 5.675]], "supercell_ang": [[0.0, -17.025, 0.0], [-17.025, 0.0, 0.0], [0.0, 0.0, -17.025]], "lowest_form": ["Pt 0.00 0.00 0.00", "Ge 2.26 0.75 -0.75", "Ge 0.75 -0.75 -2.26", "Ge -0.75 -2.26 -0.75", "Ge 0.75 2.26 0.76", "Ge -0.75 0.75 2.26", "Ge -2.26 -0.75 0.75", "Ge 2.09 -2.10 2.10", "Ge -2.10 2.10 -2.09", "Ge -0.71 0.71 -3.58", "Ge 3.58 -0.71 0.71", "Ge -0.71 3.58 -0.70", "Ge 0.70 -3.58 0.71", "Ge -3.58 0.71 -0.70", "Ge 0.70 -0.71 3.59"], "highest_saddle": ["Pt 0.00 0.00 0.00", "Ge -1.33 1.37 1.48", "Ge -2.58 -0.20 -0.10", "Ge -1.10 -1.71 -1.62", "Ge 0.24 2.60 -0.10", "Ge 1.73 1.13 -1.61", "Ge 1.71 -1.68 1.21", "Ge 0.24 -0.21 2.68", "Ge 0.33 -0.30 -3.07", "Ge 0.32 -3.16 -0.20", "Ge 3.19 -0.28 -0.20", "Ge -3.96 1.17 -1.59", "Ge -1.13 3.99 -1.59", "Ge -3.96 -1.69 1.26"]}, "warnings_in_any_run_including_those_set_aside": {"cutoff_below_recommended": "The cutoff of 420 eV is below the recommended 500 eV.", "lost_moment": "An atom or the cell lost its initial magnetic moment.", "neb_end_point": "The first end point has a residual force of 0.0934 eV/Å, so the barrier from this end point is underestimated.", "no_starting_moments": "The calculation may have missed a lower-energy magnetic state."}, "run_times": ["a first look at one charge, with several r²SCAN relaxations side by side, in our DFT code (65 atoms): 636 s on 16 vCPUs (AMD EPYC).", "a stretch of the search, which is many r²SCAN relaxations and elastic bands, in our DFT code (65 atoms): 5,363 s on 16 vCPUs (AMD EPYC).", "r²SCAN single point, in our DFT code, 2 runs (65 atoms): 73 to 81 s each on 16 vCPUs (AMD EPYC).", "a stretch of the search, which is many r²SCAN relaxations and elastic bands, in our DFT code (217 atoms): 1,874 s on 32 vCPUs (AMD EPYC).", "r²SCAN single point, at the higher cutoff and on the finer mesh, in our DFT code, 2 runs (217 atoms): 540 to 606 s each on 16 vCPUs (AMD EPYC).", "relaxations in r²SCAN and then in HSE06, in our DFT code (65 atoms): 372 s on 16 vCPUs (AMD EPYC).", "elastic bands in r²SCAN and then in HSE06, with their ends' relaxations, in our DFT code (65 atoms): 1,156 s on 16 vCPUs (AMD EPYC).", "HSE06 single point, in our DFT code (65 atoms): 273 s on 16 vCPUs (AMD EPYC).", "r²SCAN single points that test a closed shell against spin-polarised states, in our DFT code (217 atoms): 726 s on 32 vCPUs (AMD EPYC).", "r²SCAN and HSE06 single points that test a closed shell against spin-polarised states, in our DFT code, 2 runs (65 atoms): 1,669 to 2,010 s each on 16 vCPUs (AMD EPYC)."]}